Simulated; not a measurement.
{"film": "amorphous In–Ga oxide (In:Ga = 1:5)", "defect": "one H in an oxygen vacancy", "series": "Single H atoms in oxygen vacancies in amorphous In–Ga oxide (In:Ga = 1:5), from site to site", "method": "Plane-wave PAW DFT in our DFT code, at the one k-point (¼, ¼, ¼) and at the film's own fixed lattice. r²SCAN found the structures, with the middle of a smooth cutoff at 330 eV in the searches and then at 540 eV. HSE06, DD-PBE0 and HISS are single points at those structures, at 510 eV. DD-PBE0 has 1/ε∞ = 0.298 of exact exchange, by the film's calculated ε∞, and HISS is a double range-separated hybrid. An even number of electrons was relaxed without spin, and then tested for a lower magnetic state in r²SCAN, but in the hybrids only at saddles with a narrow gap. \"HSE06, relaxed\" is no single point, but has each structure converged again in HSE06. At each charge DFT relaxed starting structures about the site, and for a full shell that stayed there a learned potential proposed more. The lowest form at the site was taken, which needn't be the lowest in the cell. Where hops were searched, it then settled, step by step, into any lower minimum that it reaches with its electrons kept, either over less than 0.2 eV or, if that minimum is no hop away, by a way no higher than its lowest hop. Values are for the settled form unless they say otherwise. Only forms with the H on metal were searched, and a hydroxyl beside trapped electrons may lie lower. Further electrons count as the defect's if a metal within 4.2 Å of the H has a good share of them, so their trap may be a new bond beside it. Some starts at −1 moved metals or an O by 1 to 3 Å to make room for one, and how fast such a form arises is unknown. The learned potential followed up only the first round of those starts, and only where that gave a new or lower form. A formation energy has the Fermi level at the conduction edge, counts O from ½O₂ and H from ½H₂ at rest, and has Kumagai and Oba's correction for a charge's images. A level (q/q′) is the Fermi level at which those charges tie. Levels are counted from the same method's conduction edge in the perfect cell, with its atoms at rest, so a negative one is in the gap and a positive one in the band. That edge is at Γ, from a 2×2×2 mesh. Electrons that spread over more than a quarter of the atoms are the band's, and give no value. Atoms' shares and charges, lengths and harmonic wavenumbers are r²SCAN's. A free energy adds the ideal gas and three modes for each atom that comes or goes, and no other change in the film's vibrations or edges. To see whether the glass itself had relaxed, each full shell's form was undone, with any missing O put back in the best of up to 25 holes. A form one hop away wasn't, and may include such a gain. It's the end of one of the lowest few hops, and others may end lower. In, Ga and Zn count as bonded to O within 2.65, 2.35 and 2.5 Å, and to H within 2.45, 2.2 and 2.25. A bond to O is broken or made if it passes that by 0.15 Å on both sides. Coordinates are in Å from the O, the vacant site, the H or the middle of two H.", "film's_making": "The film is modelled by 8 cubic, periodic and stoichiometric cells of 180 atoms, with no surface and no hydrogen of their own. A learned potential cooled each from a melt, at 10 K/ps from 1,900 to 700 K, at no pressure. r²SCAN relaxed the cells to zero pressure, though a cube keeps a shear stress of about 1 GPa, and aged them: it put a vacancy (neutral, and +2) or a proton at each O, or a hydride beside each metal atom, relaxed, undid that and relaxed again, and kept any form that was over 0.04 eV lower with no O–O or metal–metal bond. A wider search can still find lower ones. A sputtered or ALD film isn't made so, and its structure may differ.", "known_errors": "At 34 sites r²SCAN's search was repeated with twice the effort and another seed. Of their 60 forms, 49 kept their energy within 0.05 eV. Seven came out lower, by up to 0.4 eV (about 30% of r²SCAN's gap), and four higher, by up to 0.75. Forms in five compositions were relaxed again in cells eight times as large, in r²SCAN at the lower cutoff and with no new search. Some bare vacancies then gave their electrons to the band, and fell by 0.4 to 1.5 eV (30% of r²SCAN's gap or more), so the small cell can hold forms that a film wouldn't. They were all three neutral ones whose filled level lay within 0.3 eV of the conduction edge, three of 13 from there to 0.7, and seven of nine at +1 within 0.6, but none of 13 deeper forms. With electrons kept at the defect, 39 levels moved by 0.05 eV (root mean square; 4% of that gap), and 81 formation energies by 0.06, but 20 others, in which more than five atoms move over 0.5 Å, by 0.18 (15%). At the same structures, 16 r²SCAN levels differed in VASP by 0.04 eV, and 40 formation energies by 0.07 (root mean squares; 3 and 5% of the gap). From each method's conduction edge, 29 levels lay on average 0.57 eV higher in r²SCAN than in the RPA with G₀W₀'s edge, and 0.40 higher in HSE06 (19 and 14% of G₀W₀'s gap). DD-PBE0's and HISS's differed from the RPA's by 2 and 5% of it (root mean squares), though their gaps are 17% wider. Those tests were made before starts that rearrange the film were added at −1. With about twice the starts, that form's energy then stayed within 0.05 eV at 11 of 16 sites, fell at two, by up to 0.7 eV (about half of r²SCAN's gap), and rose at three, by up to 0.5. In cells eight times as large, 20 forms with two electrons trapped beside one H were relaxed again too. Five of the nine whose filled level lay over r²SCAN's conduction edge or within 0.3 eV of it gave them to the band, but none of 11 deeper ones. With their electrons kept, their levels moved by 0.05 eV (root mean square; 3% of r²SCAN's gap). ", "lab_check": "We found no measured thermodynamic level or formation energy of this defect in an amorphous film, so those and their trends with composition are unchecked. In crystalline ZnO, r²SCAN makes H on an O site a shallow donor, as is observed. Five of hydrogen's harmonic wavenumbers in crystalline ZnO and In₂O₃ were 5.3% from measured ones in r²SCAN (root mean square, with the stretches' anharmonicity taken out), which just misses our bar of 5%. This defect's two were 8% low and 5% high. HSE06's gap of amorphous InGaZnO₄ is 21% under measured ones, and DD-PBE0's and HISS's are 8 to 9% over.", "cell": {"atoms": "In12 Ga60 O108", "side_Å": 12.97, "film's_density_g/cm³": 5.5}, "site": "cell 1, site 151 (Ga3), an O that was chosen at random, apart from its cell's others", "that_O_in_the_perfect_film": {"its_metals_(and_how_many_O_each_has)": "Ga at 1.90 Å (5 O), Ga at 1.91 Å (5 O), Ga at 1.97 Å (5 O)", "Bader_charge_e": -1.33, "electron's_potential_energy_over_the_mean_at_O_eV": 0.24, "atoms_within_3.5_Å_xyz": "O 0.00 0.00 0.00; Ga -1.41 -0.19 -1.27; Ga 1.00 1.62 0.14; Ga -0.80 -1.34 1.20; O 0.74 -2.41 0.79; O -2.00 -1.74 -0.24; O -0.09 2.17 1.63; O -2.53 1.15 -0.32; O -0.42 -1.47 -2.39; O 0.03 2.69 -1.19; O 2.59 1.34 -0.76; O -1.90 -0.20 2.37; In 1.22 -2.55 -1.20; O -1.28 1.09 -2.77; Ga -1.81 2.78 -0.78; Ga -1.23 1.48 2.91"}, "cell's_gap_eV": {"r²SCAN": 2.09, "HSE06": 3.2, "DD-PBE0": 4.38, "HISS": 4.18, "HSE06, relaxed": 3.23}, "calculated_static_permittivity_in_the_correction": 11.8, "charges": [{"charge": "+1", "starting_structures": "28", "hydrogen_is": "H on metal", "hydrogen": [{"nearest_O_Å": 2.616, "its_metals": "Ga at 1.72 Å (4 O), Ga at 1.87 Å (4 O)", "Bader_charge_e": -0.5}], "from_the_chosen_site_Å": 0.48, "film's_change": {"furthest_move": "O by 0.49 Å"}, "atoms_within_3.5_Å_xyz": "H 0.00 0.00 0.00; Ga -1.40 -0.45 -0.89; Ga 1.04 1.49 0.43; O 0.74 -2.22 1.18; O -0.11 1.81 1.89; O -2.50 0.85 0.09; O -0.41 -1.77 -1.93; O 0.02 2.50 -0.88; Ga -0.99 -1.85 1.75; O 2.59 1.01 -0.39; O -1.96 -2.03 0.18; O -1.29 0.82 -2.40; Ga -1.81 2.49 -0.43; In 1.21 -2.82 -0.78; Ga 0.15 2.01 -2.69; O -1.92 -0.55 2.75", "H's_wavenumbers_cm⁻¹": [1400, 976, 770], "formation_energy_eV": {"r²SCAN": 3.76, "HSE06": 3.83, "DD-PBE0": 4.36, "HISS": 4.43, "HSE06, relaxed": 3.86}, "of_which_the_images'_correction_in_r²SCAN_eV": 0.12, "to_add_for_a_free_energy_eV": {"for its O, against 0.2 bar of O₂": {"100 °C": -0.4}, "for its H, against 0.05 bar of H₂": {"100 °C": 0.31, "250 °C": 0.43}, "note": "Those two gases can't be in equilibrium together. In H₂, water sets a far lower potential for O, which wasn't calculated."}}, {"charge": "0", "starting_structures": "11, of which 5 gave electrons to the conduction band", "hydrogen_is": "H on metal", "hydrogen": [{"nearest_O_Å": 2.464, "its_metals": "Ga at 1.58 Å (4 O)", "Bader_charge_e": -0.42}], "trapped_electrons": {"of_the_highest_filled_level": "Ga with 4 O has 27% (and gains 0.42 e), Ga with 4 O has 12% (and gains 0.21 e)", "closest_of_those_metals": "Ga–Ga at 3.42 Å, against 3.33 in the perfect film"}, "from_the_chosen_site_Å": 1.96, "film's_change": {"furthest_move": "Ga by 0.27 Å"}, "trapped_electrons'_Kohn–Sham_level_eV": {"r²SCAN": -0.08, "HSE06": -0.54, "DD-PBE0": -1.54, "HISS": -1.04, "HSE06, relaxed": -0.73}, "formation_energy_eV": {"r²SCAN": 5.09, "HSE06": 4.99, "DD-PBE0": 5.06, "HISS": 5.33, "HSE06, relaxed": 4.98}}, {"charge": "−1", "starting_structures": "63, of which 25 gave electrons to the conduction band, 4 went to another place or bonding and 3 trapped their charge elsewhere in the film", "hydrogen_is": "H on metal", "hydrogen": [{"nearest_O_Å": 2.45, "its_metals": "Ga at 1.58 Å (4 O)", "Bader_charge_e": -0.42}], "trapped_electrons": {"of_the_highest_filled_level": "Ga with 3 O has 21% (and gains 0.69 e), Ga with 4 O has 20% (and gains 0.60 e)", "closest_of_those_metals": "Ga–Ga at 2.52 Å, against 3.33 in the perfect film"}, "from_the_chosen_site_Å": 2.24, "film's_change": {"furthest_move": "Ga by 0.47 Å", "bonds_broken": "1 Ga–O"}, "atoms_within_3.5_Å_xyz": "H 0.00 0.00 0.00; Ga -1.05 -0.98 -0.66; O -2.42 0.20 0.29; Ga -1.57 1.82 0.68; O 0.41 -2.03 -1.49; O -0.43 2.49 -0.67; O 2.45 -1.23 0.69; Ga 0.38 1.70 -2.27; O -1.43 -2.48 0.45; O -0.78 1.72 2.37; Ga 2.08 -2.29 -0.76; O -2.15 -1.27 -2.25; Ga -1.09 -2.38 2.23; O 3.09 1.48 -0.45", "H's_wavenumbers_cm⁻¹": [1811, 909, 562], "trapped_electrons'_Kohn–Sham_level_eV": {"r²SCAN": -1.03, "HSE06": -1.74, "DD-PBE0": -2.8, "HISS": -2.4, "HSE06, relaxed": -1.76}, "formation_energy_eV": {"r²SCAN": 4.88, "HSE06": 4.48, "DD-PBE0": 4.03, "HISS": 4.37, "HSE06, relaxed": 4.44}, "of_which_the_images'_correction_in_r²SCAN_eV": 0.13, "to_add_for_a_free_energy_eV": {"for its O, against 0.2 bar of O₂": {"100 °C": -0.4}, "for its H, against 0.05 bar of H₂": {"100 °C": 0.32}, "note": "Those two gases can't be in equilibrium together. In H₂, water sets a far lower potential for O, which wasn't calculated."}}], "level_(+1/−1)_from_the_conduction_edge_eV": {"r²SCAN": 0.56, "HSE06": 0.32, "DD-PBE0": -0.16, "HISS": -0.03, "HSE06, relaxed": 0.29}, "stable_charge_at_the_conduction_edge,_before_any_hop": {"r²SCAN": "+1", "HSE06": "+1", "DD-PBE0": "−1", "HISS": "−1", "HSE06, relaxed": "+1"}, "those_methods_agree_on_it": false, "formation_energy_of_this_site's_vacancy_with_no_H,_before_any_settling_elsewhere,_by_charge_eV": {"+2": {"r²SCAN": 3.74, "HSE06": 3.96, "DD-PBE0": 5.01, "HISS": 5.0, "HSE06, relaxed": 4.0}, "0": {"r²SCAN": 4.42, "HSE06": 4.21, "DD-PBE0": 4.29, "HISS": 4.55, "HSE06, relaxed": 4.21}}, "energy_of_filling_it_from_H₂,_for_each_H,_with_electrons_at_the_conduction_edge_eV": {"from charge 0 to +1": {"r²SCAN": -0.66, "HSE06": -0.38, "DD-PBE0": 0.07, "HISS": -0.12, "HSE06, relaxed": -0.35}, "from charge +2 to +1": {"r²SCAN": 0.03, "HSE06": -0.13, "DD-PBE0": -0.65, "HISS": -0.57, "HSE06, relaxed": -0.14}}, "notes": ["At charge 0, in r²SCAN and HSE06, the highest filled level lies over the conduction edge or within 0.6 eV of it, so in a larger cell the band may take its electrons.", "At charge −1, a start in which the vacancy or its H went to another place or bonding lay 0.7 eV lower in the search."], "note_on_the_runs": "A run of rough relaxations has up to four, with the time of all and the steps of the longest.", "run_times": ["rough r²SCAN relaxations of a search, in our DFT code, 40 runs (180 atoms): 87 to 1,626 s each on 4 vCPUs (AMD EPYC, AMD EPYC 9755, Intel Xeon).", "relaxations with a learned potential, and not DFT, 2 runs (180 atoms): 7 to 9 s each on one shared H100.", "r²SCAN relaxation and single point, in our DFT code, 3 runs (180 atoms): 231 to 1,288 s each on 8 vCPUs (Intel Xeon).", "single points in HSE06, DD-PBE0, HISS, with the search for lower states, in our DFT code, 3 runs (180 atoms): 42 to 101 s each on one H100.", "HSE06 relaxation and single point, in our DFT code, 3 runs (180 atoms): 27 to 47 s each on one H100.", "r²SCAN force constants by finite differences, in our DFT code, 3 runs (180 atoms): 182 to 417 s each on 8 vCPUs (AMD EPYC, Intel Xeon).", "the molecule O₂ in each method, in our DFT code (2 atoms): 52 s on one H200.", "the molecule H₂ in each method, in our DFT code (2 atoms): 52 s on one H200.", "rough r²SCAN relaxations of a search, in our DFT code (180 atoms): 7 s on one H200.", "r²SCAN relaxation and single point, in our DFT code (180 atoms): 11 s on one H200.", "single points in HSE06, DD-PBE0, HISS, with the search for lower states, in our DFT code (180 atoms): 41 s on one H200.", "HSE06 relaxation and single point, in our DFT code (180 atoms): 24 s on one H200.", "single points in r²SCAN, HSE06, DD-PBE0, HISS, with the search for lower states, in our DFT code (180 atoms): 135 s on one H200.", "single points in HSE06, with the search for lower states, in our DFT code (180 atoms): 35 s on one H200."]}